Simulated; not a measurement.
{"formula": "CoPt6Ge", "space_group": "Fmmm", "property": "plasma frequency and Fermi velocity", "method": {"name": "r²SCAN", "program": "The DFT code and BoltzTraP2 26.3.1", "known_error": "In our tests on 28 metals, its plasma frequencies missed the measured ones by 13% in the median and were mostly too high, most of all in the magnets Fe and FeSn, at 1.7 and 2.6 times the measured."}, "notes": ["BoltzTraP2 interpolated the bands from 2592 irreducible k-points. The sums over the Fermi surface are at 300 K, without spin–orbit coupling. The plasma frequency is Drude's, unscreened. All electrons are taken to have one mean free path λ, which isn't calculated. Correlations that make electrons heavier are left out.", "These are the figures of the magnetic order that is given, and can change much with that order.", "The remaining notes are on the crystal's structure and ground state.", "r²SCAN puts the magnetic metals Cr, Fe and Co too low in energy beside many of their compounds, so one that has been made can seem unstable, most of all where that element is among its competing phases.", "r²SCAN can give a metal moments that are too large, or that the real one lacks, and can choose the wrong order."], "values": {"plasma_frequency_eV": 3.76, "rms_fermi_velocity_1e5_m_per_s": 3.41, "resistivity_times_mean_free_path_1e-16_ohm_m2": 14.3, "lowest_plasma_frequency_eV": 2.44, "highest_plasma_frequency_eV": 5.08, "resistivity_times_mean_free_path_along_best_axis_1e-16_ohm_m2": 9.75, "resistivity_times_mean_free_path_along_worst_axis_1e-16_ohm_m2": 22.6}, "structure": {"cell": {"a": 5.462, "b": 7.179, "c": 12.111}, "sites": [["Co", "4a", 0, 0, 0], ["Pt", "8i", 0, 0, 0.2474], ["Pt", "16j", 0.25, 0.25, 0.1154], ["Ge", "4b", 0, 0, 0.5]], "relaxed_in": "r²SCAN", "starting_structure": "a calculated one from the Alexandria database"}, "ground_state": {"method": "r²SCAN", "program": "dft", "energy_above_hull_meV_per_atom": 112, "magnetic_order": "antiferromagnetic"}, "notes_on_the_results": {"notes": ["The plasma frequency is 5.08 eV along a, 3.26 along b and 2.44 along c, with a root mean square of 3.76. On their own k-mesh, these sums have 0.69 states per eV and atom at the Fermi level.", "The resistivity times λ is 9.75 × 10⁻¹⁶ Ω m² along a, 15.8 along b and 22.6 along c, with a harmonic mean of 14.3."]}, "run_times": {"this_property": ["r²SCAN single point with band energies, 19 runs (16 atoms, 512 k-points, spin-polarised): from 38 s (bands at 150 k-points) to 3.2 min (bands at 347 k-points) on 16 vCPUs, summing to 27 min.", "BoltzTraP2, band interpolation and Boltzmann transport, 5 runs (16 atoms): from 7 s (24 bands, 60 irreducible k-points) to 64 s (26 bands, 2,592 irreducible k-points) on 4 vCPUs (AMD EPYC), summing to 1.9 min.", "Together these used 7.3 vCPU-hours."]}}